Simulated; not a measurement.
{"formula": "BaCa(CO3)2", "space_group": "P2_1/m", "property": "orbital make-up of the electronic states", "method": {"name": "r²SCAN, with Löwdin's projections of the states", "program": "our DFT code", "known_error": "In our tests on 61 crystals, our DFT code and VASP agreed within 0.05 eV on a centre and 1 point on a share nine times in ten, but another choice of orbitals often changes a share by 10 to 60% of itself, and typically moves a centre by 0.1 eV, or by 0.3 for an early metal's d and 0.7 for a metal's p."}, "notes": ["Our DFT code projects the states on free atoms' orbitals, made orthogonal by Löwdin's method, and our own script averages over energy, so counts and shares are approximate.", "A shell's centre is the mean energy of the middle 80% of its filled states, over all its element's atoms, and its marks are the means around their 10% and 90% points. Its count includes its share of the bonds, so a formally empty shell has one too.", "What a shell has below the lowest energy that is counted, as in the 2s bands of N, O and F, is left out, so its count can be short.", "Energies are from the valence-band top, and states are counted down to −12 eV, or −17 for Ba 5p. A shell may have gaps between its marks, so its centre is a mean and needn't be a level. Weight in a distant band can pull a mark far out, and the centre too.", "The shares of the highest filled and the lowest empty state are means over any states that are degenerate with them. Those within 0.3 eV can differ, since a flatter band nearby can outweigh that state.", "The rest of the states lies in shells that aren't named, such as most elements' outer s, or in no orbital, as between the atoms. Most metals' empty p shells aren't projected on, so their neighbours' counts and shares take in part of that weight.", "The empty d shells of Ba and Ca are projected on for the shares, and not for the counts.", "The d shells of Ba and Ca are wide enough to take in part of the neighbours' states, so their weight in the filled states can be too high.", "These states are calculated without spin–orbit coupling, which would split Ba 5p.", "The remaining notes are on the crystal's structure and ground state.", "The gap in r²SCAN is typically 20 to 30% too narrow, by our tests."], "values": {"filled_shells": {"Ba 5p": {"electrons_per_atom": 6.0, "centre_eV": -10.73, "lower_mark_eV": -10.8, "upper_mark_eV": -9.6}, "C 2p": {"electrons_per_atom": 1.4, "centre_eV": -5.97, "lower_mark_eV": -6.5, "upper_mark_eV": -5.5}, "O 2p": {"electrons_per_atom": 4.9, "centre_eV": -3.16, "lower_mark_eV": -7.0, "upper_mark_eV": -0.8}}, "shares_within_0.3_eV_of_the_valence_band_top_percent": {"O 2p": 98, "Ba 5d": 1, "the rest": 1}, "shares_within_0.3_eV_of_the_conduction_band_bottom_percent": {"C 2p": 39, "O 2p": 22, "Ba 5d": 17, "Ca 3d": 12, "the rest": 10}, "shares_of_the_highest_filled_state_percent": {"O 2p": 99, "the rest": 1}, "shares_of_the_lowest_empty_state_percent": {"C 2p": 41, "Ca 3d": 25, "O 2p": 20, "Ba 5d": 6, "the rest": 7}}, "structure": {"cell": {"a": 6.54, "b": 5.248, "c": 8.093, "beta": 106.2}, "sites": [["Ba", "2e", 0.2102, 0.25, 0.3518], ["Ca", "2e", 0.3038, 0.25, 0.8767], ["C", "2e", 0.7478, 0.25, 0.399], ["C", "2e", 0.7531, 0.25, 0.8854], ["O", "2e", 0.64, 0.25, 0.5086], ["O", "2e", 0.9374, 0.25, 0.8638], ["O", "4f", 0.1923, 0.5382, 0.6538], ["O", "4f", 0.3475, 0.5393, 0.1064]], "relaxed_in": "r²SCAN", "starting_structure": "a measured one from the Crystallography Open Database"}, "ground_state": {"method": "r²SCAN", "program": "our DFT code", "energy_above_hull_meV_per_atom": 0, "magnetic_order": "none"}, "notes_on_the_results": {"notes": ["The highest energy at which Ba 5p holds most of the states is −10.58 eV, and the next band begins 2.10 eV above that."]}, "run_times": {"this_property": ["Our DFT code, r²SCAN single point with density of states, 2 runs (20 atoms, 80 k-points, 693-point k-mesh for the density of states): 19 s each on 16 vCPUs (AMD EPYC).", "Of these, the runs added for the analysis of the shells used 5.1 vCPU-minutes.", "Of these, the runs added for the analysis of the band edges used 5.1 vCPU-minutes."]}}